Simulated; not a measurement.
{"formula": "C5H7ClNO4PZn", "space_group": "P2_1/c", "property": "electric field gradients and quadrupole couplings", "method": {"name": "r²SCAN+rVV10", "program": "dft", "known_error": "In our tests on 74 crystals, 83 quadrupole couplings of various elements lay typically 10% from the measured ones, and within 25% four times in five, though small ones can be far off."}, "notes": ["The gradients are for atoms at rest. Vzz is the tensor's principal value of largest size. A coupling is the size of eQVzz/h, for the isotope's tabulated quadrupole moment Q (Stone, IAEA, INDC(NDS)-0833, 2021). A site's number counts its element's sites in the structure's order.", "Our tests had no ²H, and no ¹⁴N in a molecule. Where water or a CH₃, NH₃ or NH₄ group turns, a measured coupling is an average, and can be far smaller.", "The remaining notes are on the crystal's structure and ground state.", "The gap in r²SCAN+rVV10 is typically 20 to 30% too narrow, by our tests."], "caution": "Some of these results are doubtful; see the notes after them.", "values": {"sites": {"N": {"Vzz_1e21_V_per_m2": 1.81, "asymmetry": 0.45, "isotope": "14N", "quadrupole_coupling_size_MHz": 0.895, "highest_NQR_line_MHz": 0.772}, "H1": {"Vzz_1e21_V_per_m2": 2.85, "asymmetry": 0.05, "isotope": "2H", "quadrupole_coupling_size_MHz": 0.197, "highest_NQR_line_MHz": 0.15}, "H2": {"Vzz_1e21_V_per_m2": 2.7, "asymmetry": 0.05, "isotope": "2H", "quadrupole_coupling_size_MHz": 0.186, "highest_NQR_line_MHz": 0.142}, "H3": {"Vzz_1e21_V_per_m2": 2.8, "asymmetry": 0.06, "isotope": "2H", "quadrupole_coupling_size_MHz": 0.193, "highest_NQR_line_MHz": 0.148}, "H4": {"Vzz_1e21_V_per_m2": 2.84, "asymmetry": 0.06, "isotope": "2H", "quadrupole_coupling_size_MHz": 0.196, "highest_NQR_line_MHz": 0.15}, "H5": {"Vzz_1e21_V_per_m2": 2.36, "asymmetry": 0.16, "isotope": "2H", "quadrupole_coupling_size_MHz": 0.163, "highest_NQR_line_MHz": 0.129}, "H6": {"Vzz_1e21_V_per_m2": 2.73, "asymmetry": 0.08, "isotope": "2H", "quadrupole_coupling_size_MHz": 0.188, "highest_NQR_line_MHz": 0.145}, "H7": {"Vzz_1e21_V_per_m2": 2.77, "asymmetry": 0.1, "isotope": "2H", "quadrupole_coupling_size_MHz": 0.192, "highest_NQR_line_MHz": 0.149}, "Zn": {"Vzz_1e21_V_per_m2": -1.32, "asymmetry": 0.56, "isotope": "67Zn", "quadrupole_coupling_size_MHz": 3.89, "highest_NQR_line_MHz": 1.11}, "C1": {"Vzz_1e21_V_per_m2": 3.1, "asymmetry": 0.12}, "C2": {"Vzz_1e21_V_per_m2": 4.45, "asymmetry": 0.11}, "C3": {"Vzz_1e21_V_per_m2": -3.44, "asymmetry": 0.76}, "C4": {"Vzz_1e21_V_per_m2": 3.45, "asymmetry": 0.21}, "C5": {"Vzz_1e21_V_per_m2": -3.55, "asymmetry": 0.75}, "P": {"Vzz_1e21_V_per_m2": 2.35, "asymmetry": 0.55}, "O1": {"Vzz_1e21_V_per_m2": 9.77, "asymmetry": 0.22, "isotope": "17O", "quadrupole_coupling_size_MHz": 6.05, "highest_NQR_line_MHz": 1.8}, "O2": {"Vzz_1e21_V_per_m2": 9.69, "asymmetry": 0.4, "isotope": "17O", "quadrupole_coupling_size_MHz": 6.0, "highest_NQR_line_MHz": 1.75}, "O3": {"Vzz_1e21_V_per_m2": 11.2, "asymmetry": 0.89, "isotope": "17O", "quadrupole_coupling_size_MHz": 6.94, "highest_NQR_line_MHz": 1.87}, "O4": {"Vzz_1e21_V_per_m2": 8.92, "asymmetry": 0.49, "isotope": "17O", "quadrupole_coupling_size_MHz": 5.52, "highest_NQR_line_MHz": 1.59}, "Cl": {"Vzz_1e21_V_per_m2": 10.7, "asymmetry": 0.03, "Vzz_axis": "towards a neighbouring Zn", "isotope": "35Cl", "quadrupole_coupling_size_MHz": 21.1, "highest_NQR_line_MHz": 10.5}}}, "structure": {"cell": {"a": 11.105, "b": 9.323, "c": 8.667, "beta": 107.94}, "sites": [["N", "4e", 0.233, 0.0823, 0.0188], ["H", "4e", 0.0126, 0.2524, 0.1352], ["H", "4e", 0.0256, 0.0221, 0.2895], ["H", "4e", 0.1584, 0.2145, 0.4676], ["H", "4e", 0.178, 0.6674, 0.762], ["H", "4e", 0.2919, 0.1003, 0.9476], ["H", "4e", 0.3061, 0.6214, 0.5738], ["H", "4e", 0.4396, 0.7142, 0.3463], ["Zn", "4e", 0.3638, 0.0202, 0.6529], ["C", "4e", 0.0772, 0.1675, 0.1281], ["C", "4e", 0.0846, 0.039, 0.212], ["C", "4e", 0.1548, 0.1877, 0.0327], ["C", "4e", 0.1681, 0.567, 0.6969], ["C", "4e", 0.2413, 0.5436, 0.5965], ["P", "4e", 0.4616, 0.2142, 0.4118], ["O", "4e", 0.3663, 0.1265, 0.4651], ["O", "4e", 0.4018, 0.1415, 0.8456], ["O", "4e", 0.4163, 0.7582, 0.4383], ["O", "4e", 0.489, 0.6355, 0.212], ["Cl", "4e", 0.1709, 0.5677, 0.1206]], "relaxed_in": "r²SCAN+rVV10", "starting_structure": "a measured one from the Crystallography Open Database"}, "ground_state": {"method": "r²SCAN+rVV10", "program": "dft", "energy_above_hull_meV_per_atom": 125, "magnetic_order": "none"}, "notes_on_the_results": {"notes": ["Among the atoms of Cl, Vzz lies along 2 different directions.", "By Löwdin's projections, Cl's p orbital along the axis of Vzz holds 1.81 electrons, and the two across it 1.96 each on average. These counts move charge from anions to cations, so they compare only between sites with like neighbours, and to about 0.03 electron. In our tests an imbalance of under 0.2 electron followed the gradient poorly.", "Where the asymmetry is near 1, Vzz's sign and axis say little.", "The remaining notes are on the crystal's structure and ground state.", "Its volume ends 5% smaller than in the measured structure from which it began. The calculation leaves out thermal and zero-point expansion."]}, "run_times": {"this_property": ["r²SCAN+rVV10 single point with electric field gradients (80 atoms, 48 k-points): 36 s on 16 vCPUs (AMD EPYC).", "r²SCAN+rVV10 single point (80 atoms, 48 k-points): 68 s on 16 vCPUs (AMD EPYC).", "Together these used 28 vCPU-minutes."]}}